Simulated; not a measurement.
{"formula": "K4SnBr6", "space_group": "R-3c", "property": "orbital make-up of the electronic states", "method": {"name": "r²SCAN+rVV10, with Löwdin's projections of the states", "program": "our DFT code", "known_error": "In our tests on 61 crystals, our DFT code and VASP agreed within 0.05 eV on a centre and 1 point on a share nine times in ten, but another choice of orbitals often changes a share by 10 to 60% of itself, and typically moves a centre by 0.1 eV, or by 0.3 for an early metal's d and 0.7 for a metal's p."}, "notes": ["Our DFT code projects the states on free atoms' orbitals, made orthogonal by Löwdin's method, and our own script averages over energy, so counts and shares are approximate.", "A shell's centre is the mean energy of the middle 80% of its filled states, over all its element's atoms, and its marks are the means around their 10% and 90% points. Its count includes its share of the bonds, so a formally empty shell has one too.", "Energies are from the valence-band top, and states are counted down to −17 eV. A shell may have gaps between its marks, so its centre is a mean and needn't be a level. Weight in a distant band can pull a mark far out, and the centre too.", "The shares of the highest filled and the lowest empty state are means over any states that are degenerate with them. Those within 0.3 eV can differ, since a flatter band nearby can outweigh that state.", "The rest of the states lies in shells that aren't named, such as most elements' outer s, or in no orbital, as between the atoms. Most metals' empty p shells aren't projected on, so their neighbours' counts and shares take in part of that weight.", "These states are calculated without spin–orbit coupling, which would split Br 4p and Sn 5p.", "The remaining notes are on the crystal's structure and ground state.", "The gap of a halide in r²SCAN+rVV10 is typically 25 to 35% too narrow, by our tests.", "With spin–orbit coupling a gap in r²SCAN+rVV10 is usually too narrow, so it needn't be nearer the real one than the gap without."], "values": {"filled_shells": {"K 3p": {"electrons_per_atom": 6.0, "centre_eV": -13.19, "lower_mark_eV": -13.3, "upper_mark_eV": -13.1}, "Sn 5s": {"electrons_per_atom": 1.9, "centre_eV": -4.89, "lower_mark_eV": -7.1, "upper_mark_eV": -0.1}, "Sn 5p": {"electrons_per_atom": 1.5, "centre_eV": null, "lower_mark_eV": null, "upper_mark_eV": -2.7}, "Br 4p": {"electrons_per_atom": 5.6, "centre_eV": -2.21, "lower_mark_eV": -3.3, "upper_mark_eV": -1.4}}, "shares_within_0.3_eV_of_the_valence_band_top_percent": {"Br 4p": 68, "Sn 5s": 29, "the rest": 3}, "shares_within_0.3_eV_of_the_conduction_band_bottom_percent": {"Sn 5p": 62, "Br 4p": 18, "the rest": 20}, "shares_of_the_highest_filled_state_percent": {"Br 4p": 68, "Sn 5s": 30, "the rest": 2}, "shares_of_the_lowest_empty_state_percent": {"Sn 5p": 63, "Br 4p": 15, "the rest": 22}}, "structure": {"cell": {"a": 12.849, "c": 15.661}, "sites": [["K", "6a", 0, 0, 0.25], ["K", "18e", 0.3847, 0, 0.25], ["Sn", "6b", 0, 0, 0], ["Br", "36f", 0.0346, 0.2017, 0.3903]], "relaxed_in": "r²SCAN+rVV10", "starting_structure": "a calculated one from the Alexandria database"}, "ground_state": {"method": "r²SCAN+rVV10", "program": "our DFT code", "energy_above_hull_meV_per_atom": 15, "magnetic_order": "none"}, "notes_on_the_results": {"notes": ["Part of Sn 5p lies far down, among the s bands, which pull its lower mark down to −14.5 eV, and can pull its centre too, which comes out at −4.43 eV, so neither is given as a value.", "The highest energy at which K 3p holds most of the states is −12.99 eV, and the next band begins 6.35 eV above that."]}, "run_times": {"this_property": ["Our DFT code, r²SCAN+rVV10 single point with density of states (22 atoms, 3×3×3 k-mesh, 6×6×6 k-mesh for the density of states): 30 s on 16 vCPUs (AMD EPYC)."]}}